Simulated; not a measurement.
{"formula": "CaLaBiFeO6", "space_group": "Pc", "property": "surface energy and work function", "of": {"face": "(0 1 0)", "termination": "O, with O at 0.17 Å and CaO at 0.98 Å beneath it as cut"}, "method": {"name": "r²SCAN on a slab", "program": "dft", "known_error": "In our r²SCAN tests on four faces of Fe and Ni, work functions were 0.25 to 1.0 eV too low, and Fe's mean surface energy matched measurement; other magnets' are untested."}, "notes": ["The slab was started in the crystal's magnetic order, and no other was tried at the face.", "The surface stress is rough: in our test on one face of a metal, it went from 0.8 to 1.9 N/m with the mesh and the thickness.", "The moments are sizes, for each element's outermost atoms, however deep those lie. Each is within a sphere whose radius is about 0.4 of its atom's shortest bond, so a change in that bond at the face changes the value by that alone.", "The cut breaks 13.1 Ca–O (2.43 to 2.67 Å), 4.4 Bi–O (2.21 Å) and 4.4 Fe–O (2.01 Å) bonds per nm², for the two new faces together.", "The slab's atoms weren't shaken in DFT, so any distortion that orders the orbitals at the face may have been missed. In our tests with a U on six faces whose ions have a choice of orbitals, shaking lowered two surface energies, by 12 and 23%.", "The slab is bare and stoichiometric. A learned potential (PET-OMat) chose its cut and starting positions, from which r²SCAN relaxed it. A reconstruction may have been missed, and no other thickness was tried.", "The values leave out spin–orbit coupling.", "The remaining notes are on the crystal's structure and ground state.", "Without a U, r²SCAN can turn an insulating oxide or halide with moments into a metal.", "r²SCAN can give a metal moments that are too large, or that the real one lacks, and can choose the wrong order."], "caution": "Some of these results are doubtful; see the notes after them.", "values": {"surface_energy_J_per_m2": 0.54, "work_function_eV": null, "tensile_surface_stress_averaged_over_directions_N_per_m": 0.9, "outer_atoms_move_out_from_slab_middle_A": {"O": -0.35}, "moment_within_spheres_of_topmost_atoms_μB": {"Fe": 3.59}, "their_moment_within_spheres_in_the_crystal_μB": {"Fe": 3.74}}, "structure": {"cell": {"a": 5.63, "b": 5.853, "c": 9.83, "beta": 124.44}, "sites": [["Ca", "2a", 0, 0.193, 0], ["La", "2a", 0.4698, 0.3036, 0.5014], ["Bi", "2a", 0.7322, 0.2466, 0.2499], ["Fe", "2a", 0.2334, 0.2488, 0.7523], ["O", "2a", -0.0001, 0.4375, 0.8056], ["O", "2a", 0.1071, 0.0324, 0.3123], ["O", "2a", 0.3569, 0.4605, 0.1928], ["O", "2a", 0.4673, 0.0617, 0.6989], ["O", "2a", 0.5806, 0.2887, 0.9867], ["O", "2a", 0.8957, 0.205, 0.5162]], "relaxed_in": "r²SCAN", "starting_structure": "a calculated one from the Alexandria database", "slab": {"atoms": 40, "thickness_A": 11.7, "surface_cell": {"a": 5.63, "b": 8.11, "gamma": 90.5}}}, "ground_state": {"method": "r²SCAN", "program": "dft", "energy_above_hull_meV_per_atom": 93, "magnetic_order": "ferromagnetic"}, "notes_on_the_results": {"notes": ["The crystal has next to no gap, but the slab has one of 0.46 eV, and its Fermi level is taken at the middle of that. So its levels are unreliable, and aren't given as values.", "By its gap, even the slab's middle seems to have lost the crystal's carriers. So the surface energy and stress may depend on the slab's thickness, and needn't be a thick crystal's.", "In r²SCAN+U (U = 2.5 eV on Fe) the crystal is a metal. Here it's relaxed and cut without the U, which our slabs keep only for closed shells, or for magnets with a clear gap. The slab's d or f electrons may still have settled in other orbitals than the crystal's, which isn't checked directly."]}, "run_times": {"this_property": ["The learned potential PET-OMat, first guess at the structure, which DFT may not use (20 atoms): 8 s on 4 vCPUs (Intel Xeon).", "The learned potential PET-OMat, screening and relaxations of candidate slabs, 3 runs (at most 96 atoms): from 2.1 min (1 face) to 6.2 min (14 faces) on 16 vCPUs (AMD EPYC), summing to 11 min.", "r²SCAN relaxation in a fixed cell, 4 runs (spin-polarised, cell with vacuum): from 3.0 min (40 atoms, 35 k-points, 8 steps) to 18 min (80 atoms, 28 k-points, 10 steps) on 16 vCPUs (AMD EPYC), summing to 31 min.", "r²SCAN single point, 8 runs (spin-polarised): from 2.2 min (20 atoms, 840 k-points) to 12 min (80 atoms, 50 k-points, cell with vacuum) on 16 vCPUs (AMD EPYC), summing to 35 min.", "r²SCAN single point with band energies (40 atoms, 70 k-points, bands at 29 k-points, spin-polarised, cell with vacuum): 4.1 min on 16 vCPUs (AMD EPYC).", "Together these used 22 vCPU-hours.", "These runs were for 4 cuts of its faces together."]}}